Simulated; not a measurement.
{"formula": "SrLaAgTe2Se", "space_group": "Cmcm", "property": "Bader charges", "method": {"name": "r²SCAN+rVV10, with Bader's analysis of the density", "program": "our DFT code", "known_error": "In our tests on over 100 crystals, our DFT code's and VASP's mean charges of an element differed by 0.01 e in the median, and by about 0.3 e at most, in perchlorates, where our DFT code's match a calculation with all the electrons."}, "notes": ["A Bader charge is not an oxidation state: in a salt it's usually smaller, and in an alloy it also counts how the atoms share the space.", "Our own script averages the atoms' charges, and gives any maximum of the density on a bond between two like atoms of a non-metal or metalloid to those atoms.", "The values leave out spin–orbit coupling.", "The remaining notes are on the crystal's structure and ground state.", "r²SCAN+rVV10 puts Cu's and Ag's filled d levels too high, so such a compound's gap is typically 0.6 to 1.1 eV too narrow, and can close.", "With spin–orbit coupling a gap in r²SCAN+rVV10 is usually too narrow, so it needn't be nearer the real one than the gap without."], "structure": {"cell": {"a": 4.475, "b": 14.593, "c": 11.16}, "sites": [["Ag", "4c", 0, 0.4773, 0.25], ["Sr", "4c", 0, 0.7359, 0.25], ["La", "4a", 0, 0, 0], ["Te", "8f", 0, 0.3497, 0.0643], ["Se", "4c", 0, 0.0831, 0.25]], "relaxed_in": "r²SCAN+rVV10", "starting_structure": "a calculated one from the Open Quantum Materials Database"}, "values": {"mean_charges_e": {"Ag": 0.05, "Sr": 1.52, "La": 1.75, "Te": -1.09, "Se": -1.14}, "mean_basin_volumes_Å3": {"Ag": 22.2, "Sr": 20.7, "La": 22.3, "Te": 42.5, "Se": 32.1}}, "ground_state": {"method": "r²SCAN+rVV10", "program": "our DFT code", "energy_above_hull_meV_per_atom": 32, "magnetic_order": "none"}, "run_times": {"this_property": ["Our DFT code, r²SCAN+rVV10 single point with Bader charges (12 atoms, 120 k-points): 44 s on 4 vCPUs (AMD EPYC)."]}}